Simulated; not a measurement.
{"formula": "Mg5HfPd4", "space_group": "P4/mmm", "property": "Bader charges", "method": {"name": "r²SCAN, with Bader's analysis of the density", "program": "our DFT code", "known_error": "In our tests on over 100 crystals, our DFT code's and VASP's mean charges of an element differed by 0.01 e in the median, and by about 0.3 e at most, in perchlorates, where our DFT code's match a calculation with all the electrons."}, "notes": ["Sites are numbered by element in the order of the structure's list, and are given only where an element's atoms differ by 0.05 e or more.", "A Bader charge is not an oxidation state: in a salt it's usually smaller, and in an alloy it also counts how the atoms share the space.", "Our own script averages the atoms' charges, and gives any maximum of the density on a bond between two like atoms of a non-metal or metalloid to those atoms.", "Electrons between the atoms, as in an electride, count as an atom's unless the density has a maximum there.", "The values leave out spin–orbit coupling."], "caution": "The crystal's structure or ground state is in some doubt; see the notes after the results.", "structure": {"cell": {"a": 3.094, "c": 17.669}, "sites": [["Mg", "1a", 0, 0, 0], ["Mg", "2g", 0, 0, 0.1859], ["Mg", "2g", 0, 0, 0.37], ["Hf", "1d", 0.5, 0.5, 0.5], ["Pd", "2h", 0.5, 0.5, 0.0931], ["Pd", "2h", 0.5, 0.5, 0.2778]], "relaxed_in": "r²SCAN", "starting_structure": "a calculated one from the Alexandria database"}, "values": {"mean_charges_e": {"Mg": 1.55, "Hf": -1.04, "Pd": -1.68}, "charges_of_unlike_sites_e": {"Mg1": 1.58, "Mg2": 1.58, "Mg3": 1.5, "Pd1": -1.58, "Pd2": -1.78}, "mean_basin_volumes_Å3": {"Mg": 5.8, "Hf": 33.4, "Pd": 26.7}}, "ground_state": {"method": "r²SCAN", "program": "our DFT code", "energy_above_hull_meV_per_atom": 75, "magnetic_order": "antiferromagnetic"}, "notes_on_the_results": {"notes": ["The remaining notes are on the crystal's structure and ground state.", "DFT often gives a metal weak moments that the real one lacks, so this one's may not be real.", "In its magnetic order, a distortion strains the crystal by up to 0.4% and shifts atoms by up to 0.02 Å, which is averaged out in the structure that is given."]}, "run_times": {"this_property": ["Our DFT code, r²SCAN single point with Bader charges (40 atoms, 128 k-points, spin-polarised): 5.5 min on 16 vCPUs (AMD EPYC)."]}}